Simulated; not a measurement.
{"formula": "LaSb3Te6", "space_group": "P2_1/m", "property": "point defect", "of": {"defect": "F on Te's site", "site": ["Te", "2e", 0.6013, 0.25, 0.9208]}, "method": {"name": "HSE06 supercell at one k-point, with the atoms held where r²SCAN+rVV10 left them after a search in PBEsol, and corrected for its size", "program": "VASP 6.6.1, with our DFT code for the band gap and the permittivities, and pydefect 0.10.1 for the correction"}, "notes": ["Only the nearest neighbours are listed, so longer bonds may be left out.", "The remaining notes are on the crystal's structure and ground state.", "Without spin–orbit coupling, a narrow gap in r²SCAN+rVV10 of a compound of Sb, Te, Hg or Tl can be too wide as well as too narrow.", "With spin–orbit coupling a gap in r²SCAN+rVV10 is usually too narrow, so it needn't be nearer the real one than the gap without."], "caution": "The crystal's structure or ground state is in some doubt; see the notes after the results.", "structure": {"cell": {"a": 13.04, "b": 4.298, "c": 13.028, "beta": 109.71}, "sites": [["La", "2e", 0.1941, 0.25, 0.0425], ["Sb", "2e", 0.3466, 0.25, 0.4537], ["Sb", "2e", 0.6073, 0.25, 0.1432], ["Sb", "2e", 0.9508, 0.25, 0.6917], ["Te", "2e", 0.1286, 0.25, 0.476], ["Te", "2e", 0.2346, 0.25, 0.798], ["Te", "2e", 0.5659, 0.25, 0.3867], ["Te", "2e", 0.6013, 0.25, 0.9208], ["Te", "2e", 0.756, 0.25, 0.7456], ["Te", "2e", 0.9743, 0.25, 0.1141]], "relaxed_in": "r²SCAN+rVV10", "starting_structure": "a guess, made by putting other elements into a known structure and scaling its cell"}, "values": {"host_band_gap_eV": 0.83, "stable_charges": [1, -1], "further_charges_may_be_stable": true, "transition_levels": [{"charges": "+1/-1", "above_valence_band_eV": 0.47, "below_conduction_band_eV": 0.37}]}, "ground_state": {"method": "r²SCAN+rVV10", "program": "our DFT code", "energy_above_hull_meV_per_atom": 33, "magnetic_order": "none"}, "notes_on_the_results": {"notes": ["Charges from +1 to −1 were calculated, in a supercell of 60 atoms whose images lie 12.9 Å apart. There, at one mean-value k-point, away from Γ, VASP relaxed 13 defect structures with PBEsol, and then, with r²SCAN+rVV10, the best at each charge that the defect held. A relaxation stops, often at its first step in the second functional, once it is predicted to gain under 4 meV more in the first or 8 meV in the second, and that gain is counted. One that runs out of steps may have up to 50 meV left. The size correction (after Kumagai and Oba) uses a static permittivity of 23 to 55 by axis. Of three sites it is on the one that is lowest at a charge of +1, by 0.38 and 0.73 eV in PBEsol. Its other charges were started only there, and on another site its levels may differ. Of the six sites that Te has, only three were calculated.", "VASP then ran HSE06 on three of the defect's structures and on the perfect cell, with the atoms held. Those are the states that were stable in r²SCAN or might become so, and the hybrid hasn't tested any other charge. The valence-band top is the perfect cell's highest level, moved by r²SCAN's step from its k-point to the true top, and the gap of 0.8 eV is HSE06's by our DFT code. These values leave out spin–orbit coupling, which narrows the ground state's gap by 0.18 eV.", "As the Fermi level rises through the gap, the defect's charge goes from +1 to −1. (+1/−1) lies 0.47 eV above the valence-band top and 0.37 eV below the conduction-band bottom. It takes more than one electron at once, but there the charge 0 lies 0.02 eV higher, so near that a negative U isn't shown.", "Counting from the valence-band top, the study from r²SCAN+rVV10's energies, in the same gap, has (+1/0) at 0.39 eV; (0/−1) at 0.40 eV.", "At a charge of +1, it has 2 La at 2.34 Å, where Te had 3 Sb at 2.87 to 3.34 Å and 2 La at 3.33 Å (of which 3 Sb are now 3.41 to 4.48 Å away), and lies 1.3 Å off the site. At a charge of −1, it has 2 La at 2.33 Å, where Te had 3 Sb at 2.87 to 3.34 Å and 2 La at 3.33 Å (of which 3 Sb are now 3.28 to 4.53 Å away), and lies 1.4 Å off the site.", "The remaining notes are on the crystal's structure and ground state.", "The ground state's band edges weren't searched for again with spin–orbit coupling, so its gap with that may be too wide."], "on_the_method": {"known_error": "Twenty donors' levels were 0.13 eV from measured ones on average, but the eight deeper than 0.1 eV were 0.3 off and the worst 1.2."}}, "run_times": {"this_property": ["Our DFT code, r²SCAN single point (20 atoms, 18 k-points): 24 s on 4 vCPUs (AMD EPYC).", "Our DFT code, r²SCAN single point (20 atoms, 56 k-points): 14 s on 16 vCPUs (AMD EPYC).", "Our DFT code, r²SCAN single point with band energies, 5 runs (20 atoms): from 13 s (36 k-points, bands at 4 k-points) to 44 s (40 k-points, bands at 86 k-points) on 16 vCPUs, summing to 2.1 min.", "Our DFT code, HSE06 single point with band energies (20 atoms, 18 k-points, bands at 3 k-points): 3.8 min on 32 vCPUs (Intel Xeon).", "Our DFT code, r²SCAN DFPT Γ-point phonons, permittivity and Born charges with their ground state (20 atoms, 56 k-points, 312-point k-mesh for the density and further k-points of its own for the field's response): 5.5 min on 32 vCPUs (AMD EPYC).", "pydefect, finite-size charge corrections, 14 runs: 2 to 3 s each on 4 vCPUs (AMD EPYC), summing to 31 s.", "Its runs, timed or not, include those on the perfect crystal, and the semilocal search for the defect's structures."]}}